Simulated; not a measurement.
{"formula": "NH4CH2NS2", "space_group": "Pca2_1", "property": "band gap", "method": {"name": "HSE06, without phonons or spin–orbit coupling, but for the values that name the coupling", "program": "dft", "known_error": ""}, "notes": ["HSE06's band edges were sought on its k-mesh, at points where the ground state's bands lie at or near their edges, and where its own levels pointed to a narrower gap. So a place that symmetry doesn't fix is usually taken from those bands, and is only rough.", "Coordinates of k are in the reciprocal axes of the conventional cell."], "structure": {"cell": {"a": 8.109, "b": 5.518, "c": 10.568}, "sites": [["C", "4a", 0.0868, 0.1336, 0], ["H", "4a", 0.1527, 0.5225, 0.3849], ["H", "4a", 0.1634, 0.5153, 0.2253], ["H", "4a", 0.1883, 0.38, 0.8121], ["H", "4a", 0.2063, 0.0583, 0.1661], ["H", "4a", 0.2011, 0.6863, 0.8122], ["H", "4a", 0.2443, 0.8557, 0.0445], ["N", "4a", 0.1858, 0.0071, 0.0754], ["N", "4a", 0.232, 0.5261, 0.3076], ["S", "4a", 0.0032, 0.3998, 0.0554], ["S", "4a", 0.0493, 0.0307, 0.8494]], "relaxed_in": "r²SCAN+rVV10", "starting_structure": "a calculated one from the Materials Project"}, "values": {"band_gap_eV": 3.71, "gap_type": "indirect", "valence_top_at": "near k = (0.4, 0.5, 0)", "conduction_bottom_at": "zone-boundary point k = (0, 0.5, 0)", "least_direct_gap_eV": 3.74, "least_direct_gap_at": "near k = (0.15, 0.5, 0)", "band_gap_with_spin_orbit_eV": 3.7}, "ground_state": {"method": "r²SCAN+rVV10", "program": "dft", "energy_above_hull_meV_per_atom": 28, "band_gap_eV": 2.89, "magnetic_order": "none"}, "notes_on_the_results": {"notes": ["The gap with spin–orbit coupling is HSE06's, less the 0.01 eV that the coupling takes from the gap in r²SCAN on this structure."]}, "run_times": {"this_property": ["HSE06 single point with band energies (44 atoms, 24 k-points, bands at 6 k-points): 28 s on 16 vCPUs (AMD EPYC).", "r²SCAN single point (44 atoms, 24 k-points): 16 s on 4 vCPUs (Intel Xeon).", "r²SCAN single point (44 atoms, 90 k-points): 23 s on 16 vCPUs (Intel Xeon).", "r²SCAN single point with band energies, 4 runs (44 atoms, 24 k-points): from 11 s (bands at 10 k-points) to 23 s (bands at 59 k-points) on 16 vCPUs (Intel Xeon), summing to 70 s.", "r²SCAN+SOC single point with band energies (44 atoms, 24 k-points, with a search for the band edges over many further k-points): 55 s on 16 vCPUs (AMD EPYC).", "Together these used 48 vCPU-minutes.", "Of these, the runs added for a study of the band edges with spin–orbit coupling (methods run: r²SCAN, r²SCAN+SOC) used 41 vCPU-minutes.", "A calculation may also rest on runs that weren't added for it."]}}